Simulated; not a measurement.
{"step": "MoO(OH)Cl2* → MoO2Cl2* + H*", "face": "Mo(110)", "about": "Part of a network of reactions for the thermal atomic layer deposition of Mo on itself. The slab was cut from the crystal at rev-vdW-DF2's lattice (a = 3.149 Å), and is 6.7 Å thick, with its lowest 50% of atoms held. In rev-vdW-DF2's tests of this slab with Cl, CO and an adatom, a finer k-mesh than the energies' moved an energy of adsorption by up to 0.03 eV (1.5%), a wider cell (where the site was the same) by 0.02 eV (0.8%), and more held layers by 0.02 eV (0.9%), where the percentages are of those energies' mean size. ", "method": "Plane-wave PAW DFT in our DFT code. rev-vdW-DF2 made the structures and vibrations, from starts that learned potentials proposed, and r²SCAN+rVV10, optB88-vdW and RPBE are single points on those structures. optB88-vdW is close kin to rev-vdW-DF2, so their agreement shows little, and RPBE has no dispersion, so it binds large fragments too weakly. A star marks what is adsorbed. Each fragment is alone in its cell on a clean face, where a film that grows is crowded and rough. Energies are electronic, with no zero-point energy unless they say so. The slab is Mo64, with its lowest 32 atoms held, in a cell of 1.12 nm² by 22.5 Å, with a dipole correction. Its k-mesh is 2×2 shifted for structures and 3×3 for energies, which are extrapolated from a Gaussian smearing of 0.2 eV. Each energy had a search for lower electronic states. rev-vdW-DF2's also tested for a magnet, and the other methods have spin only where it found one. Wavenumbers are with the slab held still, so by the reduced mass the stretch of a bond to one of its atoms is too low, by up to about half where that atom is much the lighter. Reactants and products are each at their lowest found, and apart, from runs that aren't among those timed here. For a metal complex that any cycle doses, a whole silane, H2, O2, O3 and N2O, that is only among the forms in which it lands from the gas. Atoms count as bonded within 1.22 times the sum of their covalent radii plus 0.1 Å, and hollows of different stacking aren't told apart.", "search": "The learned potential PET-MAD began 18 scans and 40 guesses with the bonds half made, and refined the lowest, which it also tried at 24 other places. Another learned potential climbed from 32 copies of the lowest tops. DFT tried 4 of the lowest paths, and a lower one may exist. Moves between sites and conformers are taken to be faster than the step. One calculator jumped between all these structures, which is the likely cause of any warning on its trajectory's energy.", "known_errors": ["Against 15 barriers of small molecules on Ru, Rh, Ir and NiAl, derived from measurements (three are those of functionals that match molecular beams, one of them RPBE), the mean absolute error was 0.41 eV (46% of the mean size) in rev-vdW-DF2, 0.50 (55%) in r²SCAN+rVV10, 0.35 (39%) in optB88-vdW and 0.16 (18%) in RPBE. On average rev-vdW-DF2 put the 7 from the gas 0.56 eV (77%) too low, the 5 splittings on the surface 0.29 eV (31%) too low and the 3 recombinations 0.28 eV (22%) too high. In rev-vdW-DF2, 29 differences between them of over 0.2 eV (0.87 on average) were 58% off, and 86% had the right sign. So rev-vdW-DF2 missed our pass mark (0.2 eV and 25%, with differences under 50% off and 85% right in sign). RPBE met it. Trends between faces are barely tested. No measured case had a halogen, a precursor or a large ligand, or was on Mo or a silicide.", "In all 26 whole reactions that were checked against tabulated enthalpies (of metal halides, carbonyls and RuO₄), all four methods put the way from the gaseous precursor to the film too far uphill, by a mean 1.6 to 1.9 eV a molecule (47% to 57% of the mean size). Their spread doesn't show this error, and how it's shared among the steps is unknown.", "A random 162 steps were searched again on PET-MAD alone, about three times as hard and from another seed. In rev-vdW-DF2 its top was over 0.1 eV lower (about 14% of a typical barrier) in 24, and that much higher in 11. Only 10 of the lower ones were converged saddles that lead to the products, and those were at most 0.5 eV lower.", "As a test of the program alone, VASP made r²SCAN+rVV10 single points on the same structures for 1099 steps of smaller fragments without spin. Its barriers differed from our DFT code's by a mean 0.004 eV (0.6% of their mean size), and by at most 0.03."], "outcome": "The top is a saddle that was converged on DFT's forces, with a negative curvature along its mode. DFT relaxations from its two sides gave the structures before and after it. Those could stop at 0.05 eV/Å, so either may be a shelf and no true minimum.", "top_above_the_reactants_eV": {"rev-vdW-DF2": 0.51, "r²SCAN+rVV10": 0.56, "optB88-vdW": 0.58, "RPBE": 0.52, "range": "0.07 eV, 13% of their mean size (0.07 eV without RPBE)"}, "reaction_energy_eV": {"rev-vdW-DF2": -1.04, "r²SCAN+rVV10": -1.07, "optB88-vdW": -1.02, "RPBE": -1.03, "range": "0.05 eV, 5% of their mean size (0.05 eV without RPBE)", "signs": "agree"}, "rates": {"about": "By transition-state theory, at kT/h over the highest in free energy of the top and the two sides, with no tunnelling, diffusion or count of equivalent paths. Where two fragments meet, a constant is per site, and is to be multiplied by both coverages. The adsorbate's atoms vibrate harmonically on a rigid slab, with imaginary modes and those under 50 cm⁻¹ raised to that, which understates the entropy of what is loosely bound.", "°C": [200, 300, 400], "forward": {"rev-vdW-DF2_zero_point_change_to_the_top_eV": -0.18, "rev-vdW-DF2_prefactor_over_the_top_at_300_°C_per_s": "8.9e+12", "log10_rate_constant_per_s": {"rev-vdW-DF2": [9.3, 10.0, 10.5], "r²SCAN+rVV10": [8.9, 9.6, 10.2], "optB88-vdW": [8.6, 9.4, 10.0], "RPBE": [9.3, 9.9, 10.4], "range": [0.7, 0.6, 0.5], "range_without_RPBE": [0.7, 0.6, 0.5]}}, "backward": {"rev-vdW-DF2_zero_point_change_to_the_top_eV": -0.06, "rev-vdW-DF2_prefactor_over_the_top_at_300_°C_per_s": "1.5e+13", "log10_rate_constant_per_s": {"rev-vdW-DF2": [-2.8, 0.1, 2.1], "r²SCAN+rVV10": [-3.6, -0.6, 1.5], "optB88-vdW": [-3.2, -0.3, 1.8], "RPBE": [-2.7, 0.1, 2.1], "range": [0.9, 0.7, 0.6], "range_without_RPBE": [0.8, 0.7, 0.6]}}}, "in_rev-vdW-DF2": {"apart": {"MoO(OH)Cl2*": "Mo to 4 Mo; Cl to 3 Mo; Cl to 2 Mo; O to 2 Mo; O to 3 Mo", "MoO2Cl2*": "Mo to 4 Mo; Cl to 3 Mo; Cl to 2 Mo; O to 3 Mo; O to 2 Mo", "H*": "H to 3 Mo"}, "along_the_path": {"before": {"eV_against_the_top_on_the_structures_mesh": -0.48, "parting_O4–H5_Å": 0.97, "bonded": "Mo to 4 Mo; Cl to 2 Mo; Cl to 3 Mo; O to 2 Mo; O to 3 Mo"}, "top": {"eV_against_the_top_on_the_structures_mesh": 0.0, "parting_O4–H5_Å": 1.21, "bonded": "Mo to 4 Mo; Cl to 2 Mo; Cl to 3 Mo; O to 2 Mo; H to 1 Mo; O to 3 Mo"}, "after": {"eV_against_the_top_on_the_structures_mesh": -1.57, "parting_O4–H5_Å": 3.39, "bonded": "Mo to 4 Mo; Cl to 2 Mo; Cl to 3 Mo; O to 2 Mo; H to 3 Mo; O to 3 Mo"}}, "at_the_top": {"bonds_to_the_slab_Å": {"Mo1–Mo(s)": [2.44, 2.61, 2.63, 3.21], "Cl2–Mo(s)": [2.64, 2.67], "Cl3–Mo(s)": [2.64, 2.69, 2.75], "O4–Mo(s)": [2.17, 2.25], "H5–Mo(s)": [2.03], "O6–Mo(s)": [2.1, 2.14, 2.17]}, "own_bonds_Å": {"Mo1–Cl2": 2.54, "Mo1–Cl3": 2.66, "Mo1–O4": 2.06, "O4–H5": 1.21, "Mo1–O6": 2.16}, "bader_charge_e": -2.29, "bader_charges_e": {"Mo1": 0.91, "Cl2": -0.6, "Cl3": -0.61, "O4": -1.08, "H5": 0.2, "O6": -1.1}, "work_function_eV": {"clean": 4.84, "with_it": 4.57}, "d_band_centre_of_the_bonded_atoms_when_clean_eV": -0.21, "largest_move_of_a_slab_atom_Å": 0.14, "wavenumbers_cm-1": "1321i 76 96 99 123 141 162 204 225 240 265 328 346 360 450 464 624 1233", "structure_Å": "Mo1 0.00 0.00 1.88; Cl2 0.05 2.50 2.33; Cl3 2.64 -0.25 2.15; O4 -2.06 -0.11 1.78; H5 -3.17 0.32 1.59; O6 -0.03 -2.11 1.44; Mo(s) -1.40 -1.28 0.08; Mo(s) -2.30 1.30 0.05; Mo(s) 1.40 -1.30 0.06; Mo(s) 0.53 1.42 -0.03; Mo(s) -0.45 3.89 0.10; Mo(s) 4.10 -1.30 0.07; Mo(s) 3.24 1.30 0.03; Mo(s) -0.39 -3.79 0.11"}}, "run_times": ["a search for a fragment's poses with the learned potential PET-MAD (70 atoms): 189 s on 16 vCPUs (AMD EPYC).", "a search for a step's saddles with the learned potential PET-MAD (70 atoms): 370 s on 16 vCPUs (AMD EPYC).", "rev-vdW-DF2 search for a saddle and its ends in our DFT code, with the learned potential PET-MAD choosing the steps, 2 runs (70 atoms): 396 to 860 s each on 16 vCPUs (AMD EPYC).", "rev-vdW-DF2 relaxation of a slab in our DFT code (64 atoms): 29 s on 16 vCPUs (AMD EPYC).", "rev-vdW-DF2 single point on a slab in our DFT code, with a search for lower electronic states, 3 runs (64 to 70 atoms): 19 to 262 s each on 16 vCPUs (AMD EPYC).", "r²SCAN+rVV10 single point on a slab in our DFT code, with a search for lower electronic states, 2 runs (64 to 70 atoms): 123 to 183 s each on 16 vCPUs (AMD EPYC).", "optB88-vdW single point on a slab in our DFT code, with a search for lower electronic states, 2 runs (64 to 70 atoms): 37 to 45 s each on 16 vCPUs (AMD EPYC).", "RPBE single point on a slab in our DFT code, with a search for lower electronic states, 2 runs (64 to 70 atoms): 32 to 34 s each on 16 vCPUs (AMD EPYC).", "searches for saddles and their ends with a learned potential, and not DFT (70 atoms): 20 s on one shared H100.", "rev-vdW-DF2 force constants of an adsorbate by finite differences in our DFT code (70 atoms): 400 s on 16 vCPUs (AMD EPYC)."]}